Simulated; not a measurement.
{"formula": "Ba2ZnBi2", "space_group": "Ibam", "property": "Raman spectrum", "method": {"name": "harmonic modes at Γ, from force constants by displacements in r²SCAN+rVV10, and Born charges and Raman tensors by perturbation theory in r²SCAN, with Placzek's formula for a powder's areas at 532 nm and 300 K, off resonance", "program": "The DFT code, with our own scripts for the modes, their symmetries and their areas", "known_error": "In our tests on 40 insulators, half of 110 measured Raman lines were met within 1.4%, and nine in ten within 7%."}, "notes": ["Strongest means of largest area. Widths aren't calculated, and a narrow line may stand taller.", "Only a few kinds of bond are examined in naming a mode's motion, so it may also stretch others.", "The vibrations are calculated without spin–orbit coupling, which can shift them with such heavy atoms.", "The remaining notes are on the crystal's structure and ground state.", "Without spin–orbit coupling, the gap in r²SCAN+rVV10 of a compound of Pb, Bi or Po can be far wider than the real one, as it is in PbTe and Bi₂Te₃.", "With spin–orbit coupling a gap in r²SCAN+rVV10 is usually too narrow, so it needn't be nearer the real one than the gap without."], "caution": "Some of these results are doubtful; see the notes after them.", "structure": {"cell": {"a": 7.299, "b": 14.372, "c": 7.096}, "sites": [["Ba", "8j", 0.207, 0.3647, 0], ["Zn", "4a", 0, 0, 0.25], ["Bi", "8j", 0.2088, 0.1129, 0]], "relaxed_in": "r²SCAN+rVV10", "starting_structure": "a measured one from the Crystallography Open Database"}, "values": {"lines_allowed_by_symmetry": 15, "strongest_line_cm-1": null, "strongest_line_percent_of_area": null, "strongest_line_efficiency_1e-9_per_cm_per_sr": null, "total_efficiency_1e-9_per_cm_per_sr": null, "lines": [{"frequency_cm-1": 45, "symmetry": "B1g", "area_percent_of_strongest": null, "kinetic_energy_and_motion": "Bi 79%, Ba 21%"}, {"frequency_cm-1": 49, "symmetry": "Ag", "area_percent_of_strongest": null, "kinetic_energy_and_motion": "Bi 68%, Ba 32%"}, {"frequency_cm-1": 56, "symmetry": "B3g", "area_percent_of_strongest": null, "kinetic_energy_and_motion": "Bi 53%, Ba 47%"}, {"frequency_cm-1": 64, "symmetry": "B1g", "area_percent_of_strongest": null, "kinetic_energy_and_motion": "Bi 49%, Ba 37%"}, {"frequency_cm-1": 65, "symmetry": "B2g", "area_percent_of_strongest": null, "kinetic_energy_and_motion": "Bi 76%, Ba 19%"}, {"frequency_cm-1": 72, "symmetry": "B3g", "area_percent_of_strongest": null, "kinetic_energy_and_motion": "Ba 45%, Bi 37%, Zn 18%"}, {"frequency_cm-1": 75, "symmetry": "Ag", "area_percent_of_strongest": null, "kinetic_energy_and_motion": "Ba 61%, Bi 39%"}, {"frequency_cm-1": 76, "symmetry": "B1g", "area_percent_of_strongest": null, "kinetic_energy_and_motion": "Ba 76%, Bi 17%"}, {"frequency_cm-1": 78, "symmetry": "B2g", "area_percent_of_strongest": null, "kinetic_energy_and_motion": "Ba 71%, Zn 19%"}, {"frequency_cm-1": 83, "symmetry": "B1g", "area_percent_of_strongest": null, "kinetic_energy_and_motion": "Ba 55%, Bi 44%"}, {"frequency_cm-1": 86, "symmetry": "Ag", "area_percent_of_strongest": null, "kinetic_energy_and_motion": "Ba 59%, Bi 41%"}, {"frequency_cm-1": 103, "symmetry": "Ag", "area_percent_of_strongest": null, "kinetic_energy_and_motion": "Bi 51%, Ba 49%"}, {"frequency_cm-1": 129, "symmetry": "B3g", "area_percent_of_strongest": null, "kinetic_energy_and_motion": "Zn 82%; stretches Zn–Bi"}, {"frequency_cm-1": 130, "symmetry": "B2g", "area_percent_of_strongest": null, "kinetic_energy_and_motion": "Zn 77%; stretches Zn–Bi"}, {"frequency_cm-1": 156, "symmetry": "B1g", "area_percent_of_strongest": null, "kinetic_energy_and_motion": "Zn 78%; stretches Zn–Bi"}], "optical_modes_by_where_symmetry_allows_them": {"Raman": "4Ag + 5B1g + 3B2g + 3B3g", "infrared": "2B1u + 4B2u + 4B3u", "neither Raman nor infrared": "2Au"}, "mean_electronic_permittivity": 12.06}, "ground_state": {"method": "r²SCAN+rVV10", "program": "dft", "energy_above_hull_meV_per_atom": 0, "magnetic_order": "none"}, "notes_on_the_results": {"notes": ["In r²SCAN+rVV10 the least direct gap is only 0.59 eV, under our limit of 0.7 eV, below which a response of third order depends strongly on the gap, and may not be converged. So the lines' areas are unsettled, and nothing that rests on them counts as a value.", "Its lines under 50 cm⁻¹ aren't counted among the strongest, in the shares or in the efficiencies. They lie close to the laser's own line, and their areas go nearly as the inverse square of an unsure frequency. As calculated, and in percent of the strongest line above 50 cm⁻¹, those areas are under 1 at 45 and 58 at 49 cm⁻¹.", "By the unsettled areas, the line of largest area above 50 cm⁻¹, at 103 cm⁻¹ and of symmetry Ag, has an efficiency of 6673 × 10⁻⁹ per cm and steradian, and 46% of the area of all the lines above 50 cm⁻¹. Together, they have 14394 × 10⁻⁹ per cm and steradian.", "In the vibration at 103 cm⁻¹, with the largest move of an atom taken as 0.1 Å, the first-order changes of length include +0.06 Å for Zn–Bi (2.85 Å long) and −0.16 to +0.16 Å for Ba–Bi (3.62 to 3.68 Å long, and changing most at 3.62).", "With a least direct gap of only 0.59 eV in r²SCAN+rVV10, the Raman strengths are rough, and in our test a gap of 1.2 eV gave ZnO the wrong strongest line. They grow fast as a gap narrows, so any error in the gap shows in them, and a laser of 2.33 eV that is near the real gap, or above it, gives other strengths, by resonance.", "A separate calculation of its harmonic spectrum, by frozen waves, found no imaginary mode at its own wavevectors.", "The remaining notes are on the crystal's structure and ground state.", "Spin–orbit coupling takes the ground state's density of states at the Fermi level from 0.00 to 0.07 per eV per atom."]}, "run_times": {"this_property": ["r²SCAN+rVV10 finite-difference Γ-point phonons with their ground state (10 atoms, 120 k-points): 8 s on one H100 GPU.", "r²SCAN DFPT permittivity and Born charges with their ground state (10 atoms, 120 k-points, 8×8×8 k-mesh for the density and further k-points of its own for the field's response): 2.9 min on 16 vCPUs (AMD EPYC).", "r²SCAN DFPT Raman tensors and χ⁽²⁾ with their ground state (10 atoms, 4×4×4 k-mesh, 8×8×8 k-mesh for the density and further k-points of its own for the field's response): 10 min on 16 vCPUs (AMD EPYC).", "Together these used 3.5 vCPU-hours and 8 s of an H100."]}}